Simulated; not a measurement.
{"formula": "Y2Co3Al", "space_group": "P6_3/mmc", "property": "magnetocrystalline anisotropy and orbital moments", "method": {"name": "r²SCAN with spin–orbit coupling, in the projected form, by second variation, summed by tetrahedra, without the spins' canting", "program": "dft", "known_error": "On 20 ferromagnetic metals in our tests, given their measured structures and orders, it had the measured easy direction for 16 and the anisotropy constant within a factor of two for 10, but another order can reverse its sign. r²SCAN has no unique form for spins that can tilt. On 60 random magnets with small cells, in the DFT code but with smearing, older PAW data and coarser k-meshes, the spin–orbit part in its multicollinear form, which we trust less, differed from the projected form's by a median of 21%, and had the other sign for 6."}, "notes": ["The anisotropy is for 0 K, and includes the dipolar energy. We haven't tested the orbital moments against measurements.", "The remaining notes are on the crystal's structure and ground state.", "r²SCAN puts the magnetic metals Cr, Fe and Co too low in energy beside many of their compounds, so one that has been made can seem unstable, most of all where that element is among its competing phases.", "r²SCAN can give a metal moments that are too large, or that the real one lacks, and can choose the wrong order."], "structure": {"cell": {"a": 5.183, "c": 8.644}, "sites": [["Y", "4f", "1/3", "2/3", 0.0694], ["Co", "6h", 0.8277, 0.6554, 0.25], ["Al", "2a", 0, 0, 0]], "relaxed_in": "r²SCAN", "starting_structure": "a calculated one from the Alexandria database"}, "values": {"anisotropy_constant_MJ_per_m3": -0.47, "anisotropy_energy_meV_per_magnetic_atom": -0.098, "easy_plane_at_right_angles_to": "c", "direction_is_clear_of_the_k_point_error": true, "field_that_turns_it_out_of_the_plane_T": 2.6, "spin_magnetisation_T": 0.46, "orbital_moments_μB": {"spins along c": {"Y": -0.006, "Co": 0.086}, "spins along a": {"Y": -0.013, "Co": 0.084}}}, "ground_state": {"method": "r²SCAN", "program": "dft", "energy_above_hull_meV_per_atom": 37, "magnetic_order": "ferromagnetic"}, "notes_on_the_results": {"notes": ["Spin–orbit coupling is added to the collinear state by second variation. In r²SCAN the spin moments within atomic spheres are Y −0.21, Co 1.73 μB.", "The spins lie in the plane at right angles to c. Along c they cost 0.098 meV per magnetic atom more, so K = −0.47 MJ/m³, to within about 0.04 from the k-points and how they are summed.", "In meV per magnetic atom, the energy along a less that along c is made of −0.066 from spin–orbit coupling in second variation with smearing, −0.015 from removing the smearing and −0.017 from the dipolar fields between the atoms (without a sample's shape). Half the change in each element's spin–orbit energy is Y −0.087, Co +0.019, Al +0.002. That splits what two elements cause together equally between them, and would add up to the first part if second order were exact.", "Orbital moments are means over a site's atoms, projected on orthogonalised (Löwdin) atomic orbitals, in second variation, and positive where parallel to the atom's spin.", "As a magnet it has no easy axis, and so no magnetic hardness.", "The dipolar part is summed over the spin density of the run without spin–orbit coupling. It leaves out each atom's field on itself, taking an atom to be all the points that lie nearest to it. With touching spheres as the atoms, it would be −0.015 meV per magnetic atom, in place of −0.017.", "In its projected form, r²SCAN sees the spin density only along the direction that is being tested, so a tilt of the spins away from that direction has no exchange field. Symmetry lets the spins cant when they lie along some of these directions. The projected form leaves out the energy of that canting, which can exceed the whole anisotropy, and reverse its sign.", "The finest k-mesh has 1,960 points. The directions' energies are summed on it by tetrahedra, which have no smearing but converge more slowly with the k-mesh. The density, the spin and orbital moments and the elements' shares have a Gaussian smearing of 0.1 eV. The PAW data and the cutoff, of 561 eV, are the defaults of the DFT code."]}, "run_times": {"this_property": ["r²SCAN single point (12 atoms, 245 k-points, spin-polarised): 18 s on 4 vCPUs (Intel Xeon).", "NumPy and SciPy, dipolar sum over the spin density: 8 s on 4 vCPUs (Intel Xeon).", "r²SCAN single point with force-theorem magnetic anisotropy, continued from the converged state (12 atoms, 245 k-points, 1,960-point k-mesh for the non-self-consistent bands, spin-polarised): 3.4 min on 4 vCPUs (Intel Xeon).", "Together these used 15 vCPU-minutes."]}}